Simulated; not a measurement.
{"series": "AlH(CH3)2Cl* → AlH(CH3)Cl* + CH3*, on the clean faces of conductors", "what_changes": "the face", "about": "These values are gathered from the members' own records, and the series may have further members that aren't given here. A pair of members is compared in the methods that have both. The methods disagree on it if two put it in opposite orders, each by more than any stated margin, and it's otherwise too close to tell if one is within that margin. Signs are counted likewise. A percentage is null where the mean size is within the margin. Agreement between methods doesn't show that they're right.", "quantities": [{"quantity": "the reaction's energy, in eV", "methods_and_checks": ["Plane-wave PAW DFT. rev-vdW-DF2 made the structures and vibrations, from starts that learned potentials proposed, and r²SCAN+rVV10, optB88-vdW and RPBE are single points on those structures. optB88-vdW is close kin to rev-vdW-DF2, so their agreement shows little, and RPBE has no dispersion, so it binds large fragments too weakly. A star marks what is adsorbed. Each fragment is alone in its cell on a clean face, where a film that grows is crowded and rough. Energies are electronic, with no zero-point energy unless they say so. Against 9 binding energies of H, O and small molecules on Ru, Rh and Ir, derived from measurements, the mean absolute error was 0.33 eV (29% of the mean size) in rev-vdW-DF2, 0.49 (43%) in r²SCAN+rVV10, 0.33 (29%) in optB88-vdW and 0.29 (25%) in RPBE. In rev-vdW-DF2, all of them were too strong. RPBE's error is mostly that of NH₃ and two alkanes, which it binds too weakly or not at all. In rev-vdW-DF2, 7 differences between them of over 0.2 eV (0.61 on average) were 25% off, and 100% had the right sign. So rev-vdW-DF2 missed our pass mark (0.2 eV and 25%, with differences under 50% off and 85% right in sign). Trends between faces are barely tested. No measured case had a halogen, a precursor or a large ligand, or was on Mo or a compound. In all 26 whole reactions that were checked against tabulated enthalpies (of metal halides, carbonyls and RuO₄), all four methods put the way from the gaseous precursor to the film too far uphill, by a mean 1.6 to 1.9 eV a molecule (47% to 57% of the mean size). Their spread doesn't show this error, and how it's shared among the steps is unknown."], "members": [{"member": "Al₃Sc(111)", "rev-vdW-DF2": 0.04, "r²SCAN+rVV10": -0.03, "optB88-vdW": 0.1, "RPBE": 0.1}, {"member": "Al₃Ta(110)", "rev-vdW-DF2": -0.33, "optB88-vdW": -0.23, "RPBE": -0.21}, {"member": "Al₃Ti(110)", "rev-vdW-DF2": -0.06, "r²SCAN+rVV10": 0.01, "optB88-vdW": -0.1, "RPBE": -0.29}, {"member": "CoAl(110)", "rev-vdW-DF2": -0.84, "r²SCAN+rVV10": -0.9, "optB88-vdW": -0.7, "RPBE": -0.74}, {"member": "IrAl(110)", "note": "AlH(CH3)2Cl* is 1.25 eV higher in rev-vdW-DF2 in the lowest pose found with no bond past the usual limit. ", "rev-vdW-DF2": -0.34, "r²SCAN+rVV10": -0.29, "optB88-vdW": -0.38, "RPBE": -0.47}, {"member": "NiAl(100)", "rev-vdW-DF2": -0.55, "r²SCAN+rVV10": -0.59, "optB88-vdW": -0.58, "RPBE": -0.7}, {"member": "NiAl(110)", "rev-vdW-DF2": -0.57, "r²SCAN+rVV10": -0.94, "RPBE": -0.23}, {"member": "Ni₂Al₃(10-11)", "rev-vdW-DF2": -0.55, "r²SCAN+rVV10": -0.52, "optB88-vdW": -0.53, "RPBE": -0.55}, {"member": "RhAl(110)", "note": "AlH(CH3)2Cl* is 1.09 eV higher in rev-vdW-DF2 in the lowest pose found with no bond past the usual limit.", "rev-vdW-DF2": -0.18, "r²SCAN+rVV10": -0.22, "optB88-vdW": -0.17}, {"member": "RuAl(100)", "r²SCAN+rVV10": 0.06, "optB88-vdW": -0.12, "RPBE": -0.28}, {"member": "RuAl(110)", "rev-vdW-DF2": -0.77, "r²SCAN+rVV10": -0.78, "optB88-vdW": -0.71, "RPBE": -0.81}, {"member": "γ-TiAl(110)", "note": "AlH(CH3)2Cl* is 0.19 eV higher in rev-vdW-DF2 in the lowest pose found with no bond past the usual limit.", "rev-vdW-DF2": 0.03, "r²SCAN+rVV10": 0.16, "optB88-vdW": -0.07, "RPBE": -0.27}, {"member": "η₂-CuAl(001)", "rev-vdW-DF2": -0.38, "r²SCAN+rVV10": -0.42, "optB88-vdW": -0.34, "RPBE": -0.28}, {"member": "θ-CuAl₂(001)", "rev-vdW-DF2": -0.12, "r²SCAN+rVV10": -0.14, "optB88-vdW": -0.11, "RPBE": -0.26}, {"member": "θ-CuAl₂(101)", "note": "AlH(CH3)2Cl* is 0.10 eV higher in rev-vdW-DF2 in the lowest pose found with no bond past the usual limit.", "rev-vdW-DF2": -0.06, "r²SCAN+rVV10": 0.06, "optB88-vdW": -0.06, "RPBE": -0.01}]}, {"quantity": "the barrier, as the rise from the reactants to the highest of them, the top and the products, in eV", "methods_and_checks": ["Plane-wave PAW DFT. rev-vdW-DF2 made the structures and vibrations, from starts that learned potentials proposed, and r²SCAN+rVV10, optB88-vdW and RPBE are single points on those structures. optB88-vdW is close kin to rev-vdW-DF2, so their agreement shows little, and RPBE has no dispersion, so it binds large fragments too weakly. A star marks what is adsorbed. Each fragment is alone in its cell on a clean face, where a film that grows is crowded and rough. Energies are electronic, with no zero-point energy unless they say so. Against 15 barriers of small molecules on Ru, Rh, Ir and NiAl, derived from measurements (three are those of functionals that match molecular beams, one of them RPBE), the mean absolute error was 0.41 eV (46% of the mean size) in rev-vdW-DF2, 0.50 (55%) in r²SCAN+rVV10, 0.35 (39%) in optB88-vdW and 0.16 (18%) in RPBE. On average rev-vdW-DF2 put the 7 from the gas 0.56 eV (77%) too low, the 5 splittings on the surface 0.29 eV (31%) too low and the 3 recombinations 0.28 eV (22%) too high. In rev-vdW-DF2, 29 differences between them of over 0.2 eV (0.87 on average) were 58% off, and 86% had the right sign. So rev-vdW-DF2 missed our pass mark (0.2 eV and 25%, with differences under 50% off and 85% right in sign). RPBE met it. Trends between faces are barely tested. No measured case had a halogen, a precursor or a large ligand, or was on Mo or a silicide. In all 26 whole reactions that were checked against tabulated enthalpies (of metal halides, carbonyls and RuO₄), all four methods put the way from the gaseous precursor to the film too far uphill, by a mean 1.6 to 1.9 eV a molecule (47% to 57% of the mean size). Their spread doesn't show this error, and how it's shared among the steps is unknown."]}]}